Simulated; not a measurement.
{"formula": "PbSnS3", "space_group": "Pnma", "property": "phonon spectrum", "method": {"name": "harmonic phonons by finite displacements in r²SCAN+rVV10", "program": "The DFT code for the forces and phonopy 4.13 for the interpolation, with our own scripts for the force constants and sums", "known_error": "In our tests of r²SCAN on insulators without moments, the highest optical frequency at Γ, without any longitudinal shift, was typically 1.3% from the measured one (91 crystals) and the entropy at 298 K 1.2% (62), with nine in ten within about 6 and 4%, but one soft polar mode was 30% too low."}, "notes": ["The force constants are from frozen waves at 9 distinct wavevectors, on a superlattice that is at least 15 Å across.", "The LO–TO splitting is from Born charges and ε∞ found by perturbation theory with r²SCAN.", "The sums over the modes are given whether or not the crystal survives to each temperature, and leave out anharmonicity and thermal expansion.", "An instability between the calculated wavevectors could be missed, as could a weak one to a uniform strain.", "The Debye temperature is that of a Debye spectrum with the same mean frequency, and can lie far from the usual one, which rests on the sound waves.", "The dispersion's lines are in the reciprocal axes of the conventional cell, and run from Γ up to the wave that doubles the primitive cell. A point with * is interpolated, which is least sure for the lowest branches, and can make a real mode imaginary. At ζ = 0 the longitudinal modes have their shift for that direction.", "Wavevectors q are in the reciprocal axes of the conventional cell.", "The vibrations are calculated without spin–orbit coupling, which can shift them with such heavy atoms."], "caution": "The crystal's structure or ground state is in some doubt; see the notes after the results.", "structure": {"cell": {"a": 8.783, "b": 3.811, "c": 14.06}, "sites": [["Pb", "4c", -0.0054, 0.25, 0.1729], ["Sn", "4c", 0.1683, 0.25, 0.552], ["S", "4c", 0.0181, 0.25, 0.3947], ["S", "4c", 0.1598, 0.25, 0.9928], ["S", "4c", 0.2852, 0.25, 0.7132]], "relaxed_in": "r²SCAN+rVV10", "starting_structure": "a calculated one from the Materials Project"}, "values": {"has_imaginary_modes": false, "highest_frequency_cm-1": 324, "optical_frequencies_at_gamma_cm-1": [31, 34, 37, 41, 42, 43, 46, 50, 57, 59, 60, 68, 71, 74, 75, 80, 80, 94, 100, 144, 149, 169, 180, 181, 182, 182, 185, 186, 186, 187, 197, 198, 208, 208, 214, 215, 222, 223, 242, 252, 252, 256, 260, 267, 271, 272, 285, 288, 292, 293, 302, 302, 308, 311, 314, 321, 324], "frequencies_at_zone_boundary_cm-1": {"q = (0, 0, 1/2)": [21, 21, 21, 21, 34, 34, 41, 41, 44, 44, 55, 55, 58, 58, 70, 70, 78, 78, 80, 80, 101, 101, 147, 147, 173, 173, 182, 182, 186, 186, 192, 192, 194, 194, 202, 202, 208, 208, 222, 222, 232, 232, 252, 252, 260, 260, 267, 267, 282, 282, 291, 291, 302, 302, 310, 310, 319, 319, 323, 323], "q = (1/2, 0, 0)": [27, 27, 34, 34, 36, 36, 38, 38, 43, 43, 57, 57, 61, 61, 66, 66, 76, 76, 76, 76, 100, 100, 143, 143, 170, 170, 177, 177, 181, 181, 188, 188, 193, 193, 197, 197, 226, 226, 236, 236, 246, 246, 248, 248, 261, 261, 268, 268, 278, 278, 296, 296, 304, 304, 307, 307, 314, 314, 322, 322], "q = (1/2, 0, 1/2)": [30, 30, 32, 32, 37, 37, 37, 37, 42, 42, 58, 58, 61, 61, 68, 68, 75, 75, 76, 76, 99, 99, 143, 143, 170, 170, 177, 177, 180, 180, 188, 188, 194, 194, 197, 197, 227, 227, 236, 236, 240, 240, 248, 248, 264, 264, 273, 273, 282, 282, 283, 283, 306, 306, 306, 306, 319, 319, 320, 320], "q = (0, 1/2, 0)": [41, 41, 42, 42, 54, 54, 55, 55, 65, 65, 75, 75, 78, 78, 82, 82, 111, 111, 115, 115, 155, 155, 156, 156, 169, 169, 177, 177, 180, 180, 212, 212, 214, 214, 220, 220, 232, 232, 232, 232, 236, 236, 248, 248, 264, 264, 268, 268, 290, 290, 291, 291, 294, 294, 297, 297, 304, 304, 308, 308], "q = (0, 1/2, 1/2)": [41, 41, 42, 42, 54, 54, 55, 55, 65, 65, 74, 74, 79, 79, 81, 81, 111, 111, 115, 115, 154, 154, 157, 157, 173, 173, 174, 174, 180, 180, 212, 212, 212, 212, 217, 217, 232, 232, 232, 232, 242, 242, 248, 248, 260, 260, 269, 269, 289, 289, 292, 292, 294, 294, 298, 298, 305, 305, 306, 306], "q = (1/2, 1/2, 0)": [41, 41, 41, 41, 54, 54, 54, 54, 72, 72, 72, 72, 80, 80, 80, 80, 109, 109, 109, 109, 157, 157, 157, 157, 169, 169, 169, 169, 202, 202, 202, 202, 220, 220, 220, 220, 228, 228, 228, 228, 243, 243, 243, 243, 272, 272, 272, 272, 288, 288, 288, 288, 298, 298, 298, 298, 304, 304, 304, 304], "q = (1/2, 1/2, 1/2)": [41, 41, 41, 41, 54, 54, 54, 54, 72, 72, 72, 72, 80, 80, 80, 80, 109, 109, 109, 109, 156, 156, 156, 156, 169, 169, 169, 169, 201, 201, 201, 201, 220, 220, 220, 220, 227, 227, 227, 227, 244, 244, 244, 244, 270, 270, 270, 270, 288, 288, 288, 288, 299, 299, 299, 299, 303, 303, 303, 303]}, "dispersion_cm-1": {"(ζ, 0, 0)": {"ζ = 0": [0, 0, 0, 31, 34, 37, 42, 42, 43, 46, 50, 57, 59, 60, 68, 74, 75, 75, 80, 80, 95, 100, 144, 149, 169, 180, 181, 182, 182, 185, 186, 186, 187, 197, 208, 208, 214, 215, 222, 223, 242, 245, 252, 253, 256, 264, 267, 272, 285, 288, 292, 293, 296, 302, 308, 310, 311, 314, 321, 324], "ζ = 1/4*": [16, 22, 22, 31, 35, 36, 38, 42, 44, 47, 50, 59, 60, 61, 68, 71, 73, 75, 79, 79, 96, 101, 144, 146, 172, 173, 175, 181, 182, 183, 187, 187, 188, 196, 201, 202, 219, 222, 230, 230, 243, 246, 250, 251, 257, 265, 266, 271, 279, 284, 293, 297, 299, 306, 307, 308, 310, 315, 322, 324], "ζ = 1/2": [27, 27, 34, 34, 36, 36, 38, 38, 43, 43, 57, 57, 61, 61, 66, 66, 76, 76, 76, 76, 100, 100, 143, 143, 170, 170, 177, 177, 181, 181, 188, 188, 193, 193, 197, 197, 226, 226, 236, 236, 246, 246, 248, 248, 261, 261, 268, 268, 278, 278, 296, 296, 304, 304, 307, 307, 314, 314, 322, 322]}, "(0, ζ, 0)": {"ζ = 0": [0, 0, 0, 31, 34, 37, 41, 42, 43, 46, 50, 59, 59, 60, 68, 71, 74, 75, 80, 80, 94, 100, 144, 149, 180, 181, 182, 182, 185, 186, 186, 187, 197, 197, 208, 208, 212, 214, 215, 223, 242, 252, 253, 256, 260, 267, 271, 272, 285, 288, 288, 292, 293, 302, 302, 308, 311, 314, 321, 324], "ζ = 1/4*": [34, 38, 40, 42, 45, 48, 48, 51, 61, 61, 62, 64, 69, 71, 71, 78, 94, 94, 110, 114, 127, 128, 136, 138, 168, 170, 180, 180, 185, 196, 199, 204, 211, 213, 216, 220, 221, 221, 232, 238, 244, 246, 247, 255, 255, 257, 262, 270, 284, 285, 293, 295, 295, 299, 302, 302, 305, 309, 309, 313], "ζ = 1/2": [41, 41, 42, 42, 54, 54, 55, 55, 65, 65, 75, 75, 78, 78, 82, 82, 111, 111, 115, 115, 155, 155, 156, 156, 169, 169, 177, 177, 180, 180, 212, 212, 214, 214, 220, 220, 232, 232, 232, 232, 236, 236, 248, 248, 264, 264, 268, 268, 290, 290, 291, 291, 294, 294, 297, 297, 304, 304, 308, 308]}, "(0, 0, ζ)": {"ζ = 0": [0, 0, 0, 31, 34, 37, 41, 42, 43, 46, 50, 57, 60, 68, 71, 73, 74, 75, 80, 80, 94, 107, 144, 149, 169, 180, 182, 182, 185, 186, 186, 187, 197, 197, 198, 208, 208, 215, 216, 222, 223, 242, 252, 253, 256, 260, 267, 271, 275, 288, 290, 293, 301, 302, 308, 311, 314, 321, 323, 324], "ζ = 1/4*": [11, 11, 18, 28, 30, 39, 40, 42, 43, 48, 49, 58, 59, 62, 71, 71, 75, 77, 80, 80, 96, 105, 145, 148, 170, 177, 181, 183, 185, 186, 188, 190, 196, 197, 198, 208, 208, 208, 222, 223, 223, 239, 252, 252, 257, 262, 264, 272, 276, 288, 289, 293, 301, 303, 309, 311, 316, 321, 323, 324], "ζ = 1/2": [21, 21, 21, 21, 34, 34, 41, 41, 44, 44, 55, 55, 58, 58, 70, 70, 78, 78, 80, 80, 101, 101, 147, 147, 173, 173, 182, 182, 186, 186, 192, 192, 194, 194, 202, 202, 208, 208, 222, 222, 232, 232, 252, 252, 260, 260, 267, 267, 282, 282, 291, 291, 302, 302, 310, 310, 319, 319, 323, 323]}}, "density_of_states": {"bin_width_cm-1": 20, "percent_of_modes": [0, 5, 11, 10, 4, 4, 2, 4, 6, 7, 8, 7, 7, 6, 9, 10, 1]}, "mean_frequency_cm-1": 178, "mean_frequency_by_element_cm-1": {"Pb": 61, "Sn": 134, "S": 231}, "debye_temperature_of_the_mean_frequency_K": 341, "widest_gap_cm-1": 8, "branch_groups": [{"branches": 24, "range_cm-1": [0, 158], "kinetic_energy_percent": {"Pb": 48, "Sn": 38, "S": 14}}, {"branches": 36, "range_cm-1": [166, 324], "kinetic_energy_percent": {"S": 91}}], "zero_point_energy_meV_per_atom": 33.1, "vibrational_free_energy_meV_per_atom": {"50 K": 32, "100 K": 27, "200 K": 7, "298 K": -24, "600 K": -162, "1000 K": -404}, "vibrational_entropy_J_per_K_mol_atoms": {"50 K": 5.5, "100 K": 13.1, "200 K": 25.9, "298 K": 34.8, "600 K": 51.5, "1000 K": 64.1}, "isochoric_heat_capacity_J_per_K_mol_atoms": {"50 K": 7.8, "100 K": 14.9, "200 K": 21.2, "298 K": 23.1, "600 K": 24.5, "1000 K": 24.8}, "isochoric_specific_heat_at_298_K_J_per_g_K": 0.274, "mean_on_site_force_constant_N_per_m": {"Pb": 65, "Sn": 168, "S": 109}, "rms_displacement_along_one_axis_at_298_K_Å": {"Pb": 0.127, "Sn": 0.098, "S": 0.102}, "rms_displacement_along_one_axis_at_0_K_Å": {"Pb": 0.04, "Sn": 0.038, "S": 0.052}, "rms_displacement_by_axis_at_298_K_Å": {"Pb": {"a": 0.126, "b": 0.109, "c": 0.144}, "Sn": {"a": 0.104, "b": 0.086, "c": 0.103}, "S": {"a": 0.109, "b": 0.096, "c": 0.1}}}, "ground_state": {"method": "r²SCAN+rVV10", "program": "dft", "energy_above_hull_meV_per_atom": 0, "magnetic_order": "none"}, "notes_on_the_results": {"notes": ["The optical frequencies at Γ are without the shift of the longitudinal modes, which takes none above the highest.", "The zone's boundary is listed only where a wave doubles the cell. The softest mode there has 55% of its kinetic energy on Pb, 26% on Sn and 19% on S, and moves the atoms mostly along b. Pb moves furthest.", "The remaining notes are on the crystal's structure and ground state.", "Learned potentials relaxed some other structures of this formula and put them higher, and DFT didn't calculate them, so one may still be lower.", "Spin–orbit coupling narrows the gap in r²SCAN+rVV10 little, if at all. In our tests on such compounds of Pb, Bi or Po, that gap was typically 20 to 30% narrower than HSE06's, which may itself be too wide."]}, "run_times": {"this_property": ["r²SCAN+rVV10 single point, 113 runs: from 12 s (20 atoms, 64 k-points) to 3.3 min (80 atoms, 16 k-points) on 16 vCPUs, summing to 1.8 h.", "r²SCAN DFPT permittivity and Born charges with their ground state (20 atoms, 48 k-points, further k-points of its own for the field's response): 2.6 min on 4 vCPUs (AMD EPYC).", "phonopy, phonon spectrum and thermal properties from given force constants (20 atoms): 3 s on 4 vCPUs (AMD EPYC).", "phonopy, phonon density of states from given force constants (20 atoms): 2 s on 4 vCPUs (AMD EPYC).", "phonopy, phonon dispersion from given force constants (20 atoms): 2 s on 4 vCPUs (AMD EPYC).", "Together these used 30 vCPU-hours."]}}